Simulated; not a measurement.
{"formula": "CoPO4", "space_group": "Pnma", "property": "phonon spectrum", "method": {"name": "harmonic phonons by finite displacements in r²SCAN+U", "program": "The DFT code for the forces and phonopy 4.13 for the interpolation, with our own scripts for the force constants and sums", "known_error": "In our tests of r²SCAN on magnetic insulators, mostly with a U, the highest optical frequency at Γ, without any longitudinal shift, was typically 1% from the measured one and at worst 35% (17 crystals), and the entropy, which lacks the spins' part, up to 22% too low (4)."}, "notes": ["The force constants are from frozen waves at 8 distinct wavevectors, on a superlattice that is at least 9 Å across.", "The LO–TO splitting is from Born charges and ε∞ found by perturbation theory with PBEsol+U, on the crystal as relaxed in PBEsol+U, with a U of 3.32 eV on Co, so the longitudinal modes and the highest frequency are less sure than the rest.", "On a superlattice under 10 Å across the displacements may be off by 5% or more, since it has few of the long waves on which they rest.", "The sums over the modes are given whether or not the crystal survives to each temperature, and leave out anharmonicity, thermal expansion and the spins' part.", "An instability between the calculated wavevectors could be missed, as could a weak one to a uniform strain.", "The Debye temperature is that of a Debye spectrum with the same mean frequency, and can lie far from the usual one, which rests on the sound waves.", "The dispersion's lines are in the reciprocal axes of the conventional cell, and run from Γ up to the wave that doubles the primitive cell. A point with * is interpolated, which is least sure for the lowest branches, and can make a real mode imaginary. At ζ = 0 the longitudinal modes have their shift for that direction. On a superlattice under 10 Å across, a low mode with * can be off by half or more, as one was in our test of HfVGe.", "Wavevectors q are in the reciprocal axes of the conventional cell.", "The remaining notes are on the crystal's structure and ground state.", "In our tests on oxides, the gap in r²SCAN with a U missed measured ones by 0.5 eV on average, and was about as often too wide as too narrow.", "r²SCAN+U can choose the wrong magnetic order, or give one to a crystal that really has none."], "structure": {"cell": {"a": 9.592, "b": 5.819, "c": 4.8}, "sites": [["Co", "4c", 0.2312, 0.25, 0.0508], ["P", "4c", 0.4079, 0.25, 0.6133], ["O", "4c", 0.066, 0.25, 0.8465], ["O", "4c", 0.3781, 0.25, 0.301], ["O", "8d", 0.161, 0.5434, 0.2651]], "relaxed_in": "r²SCAN+U (U = 2.3 eV on Co)", "starting_structure": "a calculated one from the Materials Project"}, "values": {"has_imaginary_modes": false, "highest_frequency_cm-1": 1173, "optical_frequencies_at_gamma_cm-1": [75, 98, 150, 155, 161, 162, 166, 174, 175, 185, 188, 193, 197, 215, 230, 231, 233, 240, 241, 245, 267, 301, 304, 305, 306, 306, 311, 313, 323, 331, 339, 368, 377, 386, 387, 388, 415, 453, 468, 491, 491, 498, 500, 545, 551, 563, 579, 582, 589, 615, 629, 648, 656, 946, 951, 956, 958, 962, 963, 967, 967, 975, 977, 1020, 1034, 1035, 1063, 1068, 1169], "frequencies_at_zone_boundary_cm-1": {"q = (1/2, 0, 0)": [54, 54, 64, 64, 124, 124, 155, 155, 168, 168, 172, 172, 193, 193, 200, 200, 212, 212, 226, 226, 246, 246, 257, 257, 287, 287, 301, 301, 311, 311, 330, 330, 354, 354, 371, 371, 407, 407, 411, 411, 464, 464, 495, 495, 503, 503, 548, 548, 578, 578, 579, 579, 623, 623, 656, 656, 949, 949, 959, 959, 964, 964, 966, 966, 1002, 1002, 1034, 1034, 1056, 1056, 1172, 1172], "q = (1/2, 0, 1/2)": [87, 87, 115, 115, 145, 145, 155, 155, 169, 169, 191, 191, 204, 204, 209, 209, 225, 225, 226, 226, 232, 232, 232, 232, 281, 281, 292, 292, 312, 312, 317, 317, 343, 343, 359, 359, 381, 381, 411, 411, 492, 492, 500, 500, 509, 509, 548, 548, 570, 570, 583, 583, 640, 640, 656, 656, 954, 954, 955, 955, 959, 959, 968, 968, 998, 998, 1004, 1004, 1098, 1098, 1131, 1131], "q = (0, 1/2, 0)": [94, 94, 98, 98, 124, 124, 143, 143, 160, 160, 169, 169, 211, 211, 226, 226, 232, 232, 233, 233, 240, 240, 248, 248, 268, 268, 304, 304, 313, 313, 320, 320, 343, 343, 366, 366, 393, 393, 410, 410, 467, 467, 486, 486, 520, 520, 547, 547, 570, 570, 585, 585, 637, 637, 638, 638, 951, 951, 954, 954, 967, 967, 974, 974, 996, 996, 1032, 1032, 1059, 1059, 1105, 1105], "q = (1/2, 1/2, 0)": [111, 111, 111, 111, 131, 131, 131, 131, 171, 171, 171, 171, 208, 208, 208, 208, 221, 221, 221, 221, 241, 241, 241, 241, 284, 284, 284, 284, 325, 325, 325, 325, 369, 369, 369, 369, 397, 397, 397, 397, 479, 479, 479, 479, 530, 530, 530, 530, 577, 577, 577, 577, 639, 639, 639, 639, 951, 951, 951, 951, 966, 966, 966, 966, 1026, 1026, 1026, 1026, 1086, 1086, 1086, 1086], "q = (0, 0, 1/2)": [113, 113, 114, 114, 145, 145, 167, 167, 169, 169, 173, 173, 196, 196, 205, 205, 210, 210, 220, 220, 238, 238, 242, 242, 283, 283, 288, 288, 289, 289, 324, 324, 346, 346, 381, 381, 389, 389, 412, 412, 480, 480, 500, 500, 515, 515, 549, 549, 566, 566, 583, 583, 640, 640, 656, 656, 954, 954, 957, 957, 959, 959, 963, 963, 983, 983, 1020, 1020, 1108, 1108, 1121, 1121], "q = (1/2, 1/2, 1/2)": [122, 122, 122, 122, 151, 151, 151, 151, 178, 178, 178, 178, 198, 198, 198, 198, 221, 221, 221, 221, 239, 239, 239, 239, 268, 268, 268, 268, 327, 327, 327, 327, 350, 350, 350, 350, 402, 402, 402, 402, 497, 497, 497, 497, 525, 525, 525, 525, 579, 579, 579, 579, 644, 644, 644, 644, 954, 954, 954, 954, 964, 964, 964, 964, 1005, 1005, 1005, 1005, 1112, 1112, 1112, 1112], "q = (0, 1/2, 1/2)": [123, 123, 142, 142, 146, 146, 151, 151, 177, 177, 178, 178, 187, 187, 203, 203, 207, 207, 231, 231, 235, 235, 240, 240, 254, 254, 266, 266, 314, 314, 334, 334, 341, 341, 381, 381, 404, 404, 406, 406, 488, 488, 504, 504, 521, 521, 528, 528, 569, 569, 586, 586, 638, 638, 649, 649, 950, 950, 956, 956, 963, 963, 970, 970, 984, 984, 1024, 1024, 1106, 1106, 1116, 1116]}, "dispersion_cm-1": {"(ζ, 0, 0)": {"ζ = 0": [0, 0, 0, 75, 98, 150, 155, 161, 165, 166, 174, 175, 185, 188, 193, 197, 215, 230, 231, 233, 240, 242, 245, 267, 301, 304, 305, 306, 306, 311, 319, 323, 339, 368, 377, 386, 387, 388, 413, 415, 453, 468, 491, 498, 500, 505, 545, 551, 563, 579, 582, 591, 615, 629, 656, 657, 946, 956, 956, 958, 962, 963, 967, 967, 975, 1020, 1034, 1035, 1050, 1063, 1150, 1169], "ζ = 1/4*": [31, 33, 55, 80, 88, 152, 157, 164, 165, 168, 172, 174, 176, 187, 196, 205, 207, 225, 229, 234, 242, 242, 248, 266, 294, 298, 300, 303, 308, 311, 325, 333, 335, 368, 369, 378, 398, 401, 413, 413, 458, 467, 492, 498, 499, 505, 546, 550, 568, 579, 581, 587, 618, 627, 656, 657, 947, 953, 957, 960, 961, 964, 966, 967, 983, 1016, 1034, 1035, 1052, 1061, 1159, 1172], "ζ = 1/2": [54, 54, 64, 64, 124, 124, 155, 155, 168, 168, 172, 172, 193, 193, 200, 200, 212, 212, 226, 226, 246, 246, 257, 257, 287, 287, 301, 301, 311, 311, 330, 330, 354, 354, 371, 371, 407, 407, 411, 411, 464, 464, 495, 495, 503, 503, 548, 548, 578, 578, 579, 579, 623, 623, 656, 656, 949, 949, 959, 959, 964, 964, 966, 966, 1002, 1002, 1034, 1034, 1056, 1056, 1172, 1172]}, "(0, ζ, 0)": {"ζ = 0": [0, 0, 0, 75, 98, 150, 155, 161, 162, 166, 175, 185, 188, 193, 197, 215, 230, 231, 233, 240, 241, 245, 253, 268, 301, 304, 305, 306, 311, 313, 317, 323, 331, 339, 368, 377, 386, 387, 392, 415, 453, 468, 491, 491, 498, 534, 545, 551, 563, 579, 582, 589, 615, 629, 648, 656, 951, 956, 958, 962, 963, 967, 967, 975, 977, 1010, 1020, 1034, 1035, 1063, 1068, 1169], "ζ = 1/4*": [52, 54, 69, 101, 117, 134, 147, 150, 152, 159, 182, 188, 197, 205, 205, 217, 222, 234, 238, 240, 241, 242, 252, 260, 281, 287, 302, 304, 310, 311, 324, 330, 335, 340, 364, 374, 389, 394, 396, 415, 456, 474, 482, 495, 499, 539, 541, 548, 565, 578, 581, 588, 623, 631, 644, 651, 949, 952, 955, 961, 964, 967, 973, 974, 983, 1004, 1024, 1036, 1044, 1066, 1073, 1148], "ζ = 1/2": [94, 94, 98, 98, 124, 124, 143, 143, 160, 160, 169, 169, 211, 211, 226, 226, 232, 232, 233, 233, 240, 240, 248, 248, 268, 268, 304, 304, 313, 313, 320, 320, 343, 343, 366, 366, 393, 393, 410, 410, 467, 467, 486, 486, 520, 520, 547, 547, 570, 570, 585, 585, 637, 637, 638, 638, 951, 951, 954, 954, 967, 967, 974, 974, 996, 996, 1032, 1032, 1059, 1059, 1105, 1105]}, "(0, 0, ζ)": {"ζ = 0": [0, 0, 0, 75, 98, 150, 155, 161, 162, 166, 174, 175, 185, 193, 194, 197, 215, 230, 231, 233, 241, 245, 263, 267, 301, 305, 306, 306, 309, 311, 313, 323, 331, 339, 368, 377, 387, 388, 413, 415, 453, 468, 491, 491, 500, 523, 545, 551, 566, 579, 582, 589, 629, 642, 648, 656, 946, 951, 956, 958, 963, 965, 967, 967, 975, 977, 1034, 1035, 1063, 1068, 1120, 1169], "ζ = 1/4*": [44, 62, 92, 113, 132, 149, 153, 166, 169, 171, 175, 181, 185, 187, 192, 202, 213, 226, 226, 232, 239, 242, 253, 257, 290, 291, 292, 295, 299, 301, 320, 327, 337, 340, 372, 384, 386, 397, 402, 417, 470, 473, 495, 501, 502, 520, 546, 550, 562, 568, 581, 587, 624, 652, 652, 659, 948, 951, 956, 957, 962, 963, 963, 964, 980, 981, 1028, 1029, 1079, 1092, 1120, 1148], "ζ = 1/2": [113, 113, 114, 114, 145, 145, 167, 167, 169, 169, 173, 173, 196, 196, 205, 205, 210, 210, 220, 220, 238, 238, 242, 242, 283, 283, 288, 288, 289, 289, 324, 324, 346, 346, 381, 381, 389, 389, 412, 412, 480, 480, 500, 500, 515, 515, 549, 549, 566, 566, 583, 583, 640, 640, 656, 656, 954, 954, 957, 957, 959, 959, 963, 963, 983, 983, 1020, 1020, 1108, 1108, 1121, 1121]}}, "density_of_states": {"bin_width_cm-1": 100, "percent_of_modes": [3, 18, 19, 14, 8, 12, 6, 0, 0, 13, 6, 3]}, "mean_frequency_cm-1": 484, "mean_frequency_by_element_cm-1": {"Co": 231, "P": 617, "O": 514}, "debye_temperature_of_the_mean_frequency_K": 929, "widest_gap_cm-1": 282, "branch_groups": [{"branches": 40, "range_cm-1": [0, 417], "kinetic_energy_percent": {"O": 61, "Co": 28, "P": 11}}, {"branches": 8, "range_cm-1": [453, 551], "kinetic_energy_percent": {"O": 86, "P": 12}}, {"branches": 4, "range_cm-1": [560, 591], "kinetic_energy_percent": {"O": 66, "P": 28}}, {"branches": 4, "range_cm-1": [615, 664], "kinetic_energy_percent": {"O": 68, "P": 26}}, {"branches": 16, "range_cm-1": [946, 1173], "kinetic_energy_percent": {"O": 71, "P": 29}}], "zero_point_energy_meV_per_atom": 90.0, "vibrational_free_energy_meV_per_atom": {"50 K": 90, "100 K": 89, "200 K": 82, "298 K": 70, "600 K": -1, "1000 K": -146}, "vibrational_entropy_J_per_K_mol_atoms": {"50 K": 0.6, "100 K": 3.2, "200 K": 9.6, "298 K": 15.3, "600 K": 28.8, "1000 K": 40.5}, "isochoric_heat_capacity_J_per_K_mol_atoms": {"50 K": 1.7, "100 K": 6.1, "200 K": 12.5, "298 K": 16.4, "600 K": 21.7, "1000 K": 23.6}, "isochoric_specific_heat_at_298_K_J_per_g_K": 0.639, "mean_on_site_force_constant_N_per_m": {"Co": 248, "P": 922, "O": 337}, "rms_displacement_along_one_axis_at_298_K_Å": {"Co": 0.073, "P": 0.067, "O": 0.084}, "rms_displacement_along_one_axis_at_0_K_Å": {"Co": 0.04, "P": 0.04, "O": 0.056}, "rms_displacement_by_axis_at_298_K_Å": {"Co": {"a": 0.072, "b": 0.077, "c": 0.07}, "P": {"a": 0.064, "b": 0.067, "c": 0.069}, "O": {"a": 0.082, "b": 0.087, "c": 0.082}}}, "ground_state": {"method": "r²SCAN+U", "program": "dft", "energy_above_hull_meV_per_atom": 53, "magnetic_order": "antiferromagnetic", "kind_of_order_is_decided_in_this_method": false}, "notes_on_the_results": {"notes": ["The optical frequencies at Γ are without the shift of the longitudinal modes, which takes none above the highest.", "The zone's boundary is listed only where a wave doubles the cell. The softest mode there has 40% of its kinetic energy on O, 39% on Co and 21% on P, and moves the atoms mostly along c.", "The forces are those of its calculated antiferromagnetic order at 0 K.", "The remaining notes are on the crystal's structure and ground state.", "Another structure of this formula, one from the Materials Project in space group Cmcm, lies 38 meV per atom below the crystal."]}, "run_times": {"this_property": ["r²SCAN+U single point, 92 runs (spin-polarised): from 24 s (24 atoms, 96 k-points) to 5.7 min (48 atoms, 48 k-points) on 16 vCPUs, summing to 2.1 h.", "PBEsol+U single point, 4 runs (24 atoms, spin-polarised): from 9 s (24 k-points, light settings) to 17 s (36 k-points) on 4 vCPUs (AMD EPYC), summing to 52 s.", "PBEsol+U single point (24 atoms, 144 k-points, spin-polarised): 19 s on 16 vCPUs (AMD EPYC).", "PBEsol+U search for the lowest filling of the orbitals, 2 runs (24 atoms, 12 k-points, spin-polarised, light settings): 11 to 31 s each on 4 vCPUs (AMD EPYC).", "PBEsol+U relaxation (24 atoms, 36 k-points, spin-polarised, 7 steps): 16 s on 16 vCPUs (AMD EPYC).", "PBEsol+U single point with band energies, 2 runs (24 atoms, 144 k-points, spin-polarised): 20 s (bands at 20 k-points) and 32 s (bands at 94 k-points) on 16 vCPUs (AMD EPYC).", "PBEsol+U DFPT permittivity and Born charges with their ground state (24 atoms, 80 k-points, 320-point k-mesh for the field's response in a reduced basis, spin-polarised): 6.7 min on 16 vCPUs (AMD EPYC).", "phonopy, phonon spectrum and thermal properties from given force constants (24 atoms): 4 s on 4 vCPUs (AMD EPYC).", "phonopy, phonon density of states from given force constants (24 atoms): 2 s on 4 vCPUs (AMD EPYC).", "phonopy, phonon dispersion from given force constants (24 atoms): 1 s on 4 vCPUs (AMD EPYC).", "Together these used 37 vCPU-hours."]}}